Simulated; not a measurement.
{"material": "amorphous SiO₂/largely crystalline HfO₂ with an oxide layer of 75% Ti and 25% V", "family": "dipole layers between amorphous silica and largely crystalline hafnia", "design": {"dopant": "V", "codopant": "Ti", "share": 75}, "added_cations_1e14_per_cm2": {"Ti": 5.44, "V": 1.81}, "method": "Learned potentials made this structure. NEP89 quenched the two films, and PET-MAD relaxed them, and then, with every mass set to 25 u, melted the middle of the stack at 5000 K, held it at 3200 K for 4.5 ps, cooled it to 1400 K in 9 ps and then to 100 K, and relaxed it. r²SCAN at 500 eV (PAW, Γ point, dipole correction) then relaxed it for up to 12 steps, towards 0.12 eV/Å. Atoms tagged 0 stayed where the potentials put them, and those tagged 2 moved as one body. The undoped stacks' and crystalline oxides' values were calculated beforehand in the DFT code, with the same PAW files. A threshold shift is the vacuum step of a blank, which is the same stack with a layer of HfO₂, less this stack's.", "check_against_measurements": "This method missed its check: for six elements, differences between mean shifts were 0.32 V off, where 0.25 was allowed and predicting no change gives 0.44. That supports a large change's direction, and not its size. The other quantities are unchecked. Measured with Ti alone, in other stacks: about +0.25 V for 1 nm of its oxide (Maeng et al., Applied Physics Letters 96, 082905, 2010). No measured shift was compared for V.", "limits": "There is no silicon channel, gate metal or fixed charge, and the layer was put at the interface by hand. The potentials have no explicit long-range electrostatics. PET-MAD's energies favour large dipoles more than r²SCAN's do, so it probably exaggerates differences between layers. The slab's free faces can set its gap. The melt's height is fixed by an assumed volume for each oxide, which the added thickness mostly repeats.", "note": "This is one small glass. Its step scatters from glass to glass by 0.6 to 1.2 V, depending on the layer, so only the mean of many is a prediction. A state's shares are as the DFT code divides it among the atoms, and another division would give other shares.", "zero_of_the_shifts": "The blank only adds HfO₂ to HfO₂, which should shift nothing, yet its vacuum step lies 0.26 ± 0.05 V from that of the stack with no layer, for an unknown cause. So the zero of these shifts is unsure by about that much, and those from the blank were mostly more negative than the measured ones. This layer's mean shift is negative from the blank and positive from the stack with no layer, so the calculation doesn't show which way it moves a threshold.", "threshold_shift_of_all_cells_V": {"mean": -0.18, "standard_error": 0.066, "cells": 126, "mean_from_the_stack_with_no_layer": 0.095}, "r2SCAN": {"vacuum_step_hafnia_less_silica_eV": -0.975, "slab_gap_eV": 2.197, "highest_filled_state_shares": {"O": 0.95, "Si": 0.0, "Hf": 0.05, "Ti": 0.0, "V": 0.0}, "lowest_empty_state_shares": {"O": 0.26, "Si": 0.01, "Hf": 0.0, "Ti": 0.13, "V": 0.6}, "threshold_shift_V": -0.518, "largest_force_left_eV_per_angstrom": 0.087, "dopants": {"Ti": {"effective_coordination_number": 4.5, "oxygen_bond_angstrom": 1.867, "share_of_its_oxygens_on_Si": 0.48, "share_of_its_oxygens_on_Hf": 0.26}, "V": {"effective_coordination_number": 3.77, "oxygen_bond_angstrom": 1.711, "share_of_its_oxygens_on_Si": 0.14, "share_of_its_oxygens_on_Hf": 0.14}}, "Si_O_Si_bridges": 42, "oxygens_on_one_Si": 12, "O_O_bonds": 0}, "HSE06_on_that_structure": {"vacuum_step_hafnia_less_silica_eV": -1.034, "slab_gap_eV": 3.347}, "structure_from_the_learned_potentials": {"cell_angstrom": [10.5, 10.5, 29.0], "elements": "O Si Si O O Si Si O O Si O O Si O O O O O Si O O O O O O O O O Si O O Si O O O Si Si O O O Si O O O Si O O Si O O Si Si Si O Si O O O O Si O O Si Si Si O Si Si O O O O Hf Hf O Hf Hf O O O Hf Hf O O O O O O O O O O Hf O O O Hf Hf Hf O O O O O O Hf O Hf O O O O O O O O O Hf Hf Hf O O O Hf O O O Hf O O Hf Hf Hf O O Hf O O Hf O O Hf O Hf O O Ti O O O O O O O O Ti V Ti O O O Ti Ti O O Ti O O V", "tags": "1000101111101001001100001010101011101111000010000101110001101010001001101211121122121222121222211212211122211212112222212111111212112122221111221111111111111111111111111", "positions_angstrom": [[10.01, 10.326, 10.192], [2.773, 7.508, 6.028], [5.548, 6.995, 6.832], [3.584, 1.217, 7.773], [2.459, 0.875, 10.201], [3.217, 6.475, 8.538], [10.283, 5.077, 10.542], [3.238, 2.873, 15.116], [4.007, 9.75, 9.5], [2.587, 9.711, 10.389], [8.333, 2.478, 9.149], [2.497, 7.604, 7.627], [4.654, 2.145, 14.88], [8.548, 8.969, 5.87], [0.393, 4.509, 6.606], [10.242, 8.732, 12.433], [6.854, 7.806, 7.344], [10.115, 5.268, 8.969], [3.853, 0.895, 9.299], [2.95, 9.436, 11.964], [9.142, 8.653, 8.44], [6.147, 5.694, 6.07], [2.276, 0.732, 5.64], [8.913, 0.657, 7.407], [1.296, 4.618, 10.89], [10.33, 0.14, 5.262], [9.863, 0.805, 12.876], [8.212, 4.478, 7.314], [9.615, 10.096, 11.79], [4.796, 1.503, 5.49], [9.188, 3.998, 11.111], [2.027, 4.667, 6.56], [2.972, 6.538, 10.151], [8.005, 9.847, 11.801], [4.997, 1.971, 9.738], [0.05, 9.358, 8.86], [5.265, 3.574, 9.495], [10.281, 2.902, 14.478], [5.503, 0.141, 11.764], [9.452, 0.453, 15.556], [6.69, 4.342, 6.771], [7.545, 0.778, 5.146], [4.416, 7.71, 5.875], [2.776, 3.269, 6.15], [6.981, 0.417, 11.172], [5.593, 3.934, 7.913], [2.401, 5.958, 5.592], [9.656, 5.201, 7.422], [9.346, 6.672, 6.811], [7.494, 1.921, 11.542], [8.824, 0.057, 5.875], [2.858, 5.109, 10.978], [9.657, 7.218, 12.51], [1.365, 8.827, 9.772], [1.202, 10.078, 5.968], [2.55, 5.073, 8.048], [4.798, 6.534, 8.192], [9.905, 6.55, 11.07], [3.948, 4.216, 10.157], [6.364, 1.635, 5.903], [6.588, 4.039, 10.329], [6.475, 1.238, 7.486], [7.924, 3.148, 10.577], [3.366, 1.736, 6.257], [7.773, 1.135, 8.469], [0.888, 9.844, 7.558], [9.413, 1.536, 14.293], [8.456, 7.984, 7.136], [6.737, 3.186, 5.658], [3.231, 5.07, 12.55], [7.165, 0.155, 9.588], [1.851, 8.677, 5.374], [4.428, 3.147, 19.725], [4.558, 2.096, 23.428], [9.779, 1.967, 20.002], [7.948, 2.857, 19.773], [1.062, 8.342, 19.689], [2.807, 0.948, 23.852], [8.526, 7.883, 15.33], [8.026, 1.406, 18.186], [2.805, 10.014, 22.324], [6.31, 10.012, 22.323], [4.128, 1.936, 18.055], [4.558, 3.349, 21.846], [1.028, 1.738, 18.184], [6.31, 8.639, 23.793], [9.808, 8.638, 23.804], [8.069, 8.601, 21.841], [6.226, 7.223, 15.262], [2.806, 6.2, 23.853], [6.41, 9.673, 20.095], [4.558, 0.624, 22.037], [9.805, 4.758, 22.329], [8.057, 5.877, 22.033], [6.309, 0.947, 23.851], [1.122, 9.754, 18.277], [8.047, 8.402, 19.601], [4.557, 7.347, 23.425], [2.753, 5.769, 18.544], [1.05, 8.601, 21.841], [8.06, 3.351, 21.844], [8.137, 4.33, 18.485], [6.288, 7.189, 19.654], [6.103, 1.95, 19.673], [1.057, 0.628, 22.036], [2.804, 4.76, 22.331], [4.556, 5.874, 22.038], [1.01, 3.134, 19.746], [6.262, 4.407, 20.212], [6.309, 3.389, 23.799], [2.729, 1.976, 20.148], [8.06, 0.628, 22.033], [8.007, 6.765, 17.825], [2.932, 7.26, 19.87], [1.056, 3.35, 21.849], [2.803, 8.64, 23.793], [6.307, 6.199, 23.852], [8.06, 2.094, 23.426], [6.307, 4.761, 22.328], [6.396, 5.491, 18.495], [4.559, 8.599, 21.841], [8.026, 7.306, 12.766], [2.814, 9.738, 20.226], [5.941, 0.902, 17.848], [8.146, 4.867, 14.511], [9.712, 7.233, 19.846], [9.98, 4.55, 20.212], [8.059, 7.347, 23.424], [4.446, 7.221, 17.725], [9.803, 3.387, 23.802], [9.896, 0.529, 18.531], [2.707, 0.588, 18.672], [1.054, 7.348, 23.425], [2.758, 4.542, 20.192], [9.804, 6.195, 23.853], [9.808, 10.009, 22.326], [9.807, 0.944, 23.854], [1.055, 5.875, 22.037], [4.648, 8.519, 19.661], [4.405, 0.713, 14.184], [7.264, 9.742, 14.241], [9.903, 5.678, 18.495], [2.807, 3.389, 23.804], [1.057, 2.094, 23.431], [6.631, 9.893, 16.711], [1.075, 6.946, 18.176], [3.176, 4.562, 14.336], [10.283, 6.202, 13.574], [5.784, 2.084, 16.087], [3.822, 8.578, 15.266], [4.505, 4.658, 18.316], [8.844, 9.31, 17.872], [6.619, 4.913, 16.46], [1.55, 4.875, 14.879], [5.449, 8.278, 13.028], [8.264, 9.582, 16.096], [6.97, 8.188, 13.833], [7.998, 6.18, 15.968], [9.765, 9.781, 20.175], [1.14, 4.48, 18.22], [7.892, 2.151, 14.378], [6.929, 3.536, 15.024], [4.428, 9.842, 12.958], [4.445, 9.96, 18.256], [3.886, 5.844, 15.464], [10.257, 4.739, 14.707], [9.714, 5.437, 16.371], [5.395, 3.405, 14.024], [4.576, 7.333, 15.952]]}, "structure_after_r2SCAN": {"cell_angstrom": [10.5, 10.5, 29.0], "elements": "O Si Si O O Si Si O O Si O O Si O O O O O Si O O O O O O O O O Si O O Si O O O Si Si O O O Si O O O Si O O Si O O Si Si Si O Si O O O O Si O O Si Si Si O Si Si O O O O Hf Hf O Hf Hf O O O Hf Hf O O O O O O O O O O Hf O O O Hf Hf Hf O O O O O O Hf O Hf O O O O O O O O O Hf Hf Hf O O O Hf O O O Hf O O Hf Hf Hf O O Hf O O Hf O O Hf O Hf O O Ti O O O O O O O O Ti V Ti O O O Ti Ti O O Ti O O V", "tags": "1000101111101001001100001010101011101111000010000101110001101010001001101211121122121222121222211212211122211212112222212111111212112122221111221111111111111111111111111", "positions_angstrom": [[10.05, 10.327, 10.171], [2.773, 7.508, 6.028], [5.548, 6.995, 6.832], [3.584, 1.217, 7.773], [2.499, 0.834, 10.216], [3.217, 6.475, 8.538], [10.334, 5.024, 10.522], [3.383, 2.726, 15.004], [4.022, 9.716, 9.445], [2.621, 9.666, 10.366], [8.339, 2.472, 9.147], [2.497, 7.604, 7.627], [4.808, 2.002, 14.791], [8.548, 8.969, 5.87], [0.393, 4.509, 6.606], [10.338, 8.698, 12.407], [6.854, 7.806, 7.344], [10.115, 5.268, 8.969], [3.873, 0.866, 9.289], [3.017, 9.333, 11.918], [9.142, 8.653, 8.44], [6.147, 5.694, 6.07], [2.276, 0.732, 5.64], [8.913, 0.657, 7.407], [1.334, 4.507, 10.843], [10.33, 0.14, 5.262], [9.994, 0.752, 12.826], [8.212, 4.478, 7.314], [9.694, 10.05, 11.766], [4.796, 1.503, 5.49], [9.206, 3.989, 11.109], [2.027, 4.667, 6.56], [2.976, 6.495, 10.152], [8.086, 9.806, 11.772], [5.033, 1.927, 9.726], [0.05, 9.358, 8.86], [5.286, 3.534, 9.485], [10.47, 2.791, 14.437], [5.566, 0.068, 11.716], [9.673, 0.324, 15.502], [6.69, 4.342, 6.771], [7.545, 0.778, 5.146], [4.416, 7.71, 5.875], [2.776, 3.269, 6.15], [7.047, 0.372, 11.162], [5.593, 3.934, 7.913], [2.401, 5.958, 5.592], [9.656, 5.201, 7.422], [9.346, 6.672, 6.811], [7.549, 1.879, 11.538], [8.824, 0.057, 5.875], [2.878, 5.044, 10.937], [9.813, 7.164, 12.494], [1.375, 8.806, 9.757], [1.202, 10.078, 5.968], [2.55, 5.073, 8.048], [4.798, 6.534, 8.192], [10.089, 6.516, 11.056], [3.953, 4.162, 10.105], [6.364, 1.635, 5.903], [6.595, 3.998, 10.342], [6.475, 1.238, 7.486], [7.944, 3.128, 10.584], [3.366, 1.736, 6.257], [7.773, 1.135, 8.469], [0.888, 9.844, 7.558], [9.596, 1.431, 14.273], [8.456, 7.984, 7.136], [6.737, 3.186, 5.658], [3.284, 4.994, 12.497], [7.205, 0.128, 9.574], [1.851, 8.677, 5.374], [4.602, 2.922, 19.596], [4.737, 1.834, 23.298], [9.962, 1.721, 19.879], [8.144, 2.64, 19.636], [1.233, 8.112, 19.56], [2.986, 0.685, 23.722], [8.681, 7.743, 15.248], [8.209, 1.194, 18.058], [2.984, 9.751, 22.194], [6.489, 9.75, 22.192], [4.293, 1.732, 17.925], [4.737, 3.087, 21.716], [1.21, 1.516, 18.059], [6.489, 8.377, 23.662], [9.987, 8.376, 23.674], [8.248, 8.339, 21.711], [6.38, 7.084, 15.154], [2.984, 5.938, 23.723], [6.598, 9.439, 19.961], [4.737, 0.362, 21.907], [9.984, 4.496, 22.198], [8.236, 5.615, 21.903], [6.488, 0.685, 23.721], [1.298, 9.523, 18.151], [8.225, 8.172, 19.486], [4.736, 7.084, 23.294], [2.918, 5.54, 18.42], [1.228, 8.338, 21.711], [8.239, 3.089, 21.714], [8.306, 4.108, 18.326], [6.451, 6.957, 19.538], [6.283, 1.732, 19.548], [1.236, 0.366, 21.905], [2.983, 4.498, 22.201], [4.735, 5.612, 21.908], [1.188, 2.894, 19.618], [6.451, 4.169, 20.08], [6.488, 3.126, 23.669], [2.913, 1.731, 20.025], [8.239, 0.365, 21.902], [8.168, 6.573, 17.717], [3.113, 7.017, 19.74], [1.235, 3.087, 21.718], [2.982, 8.378, 23.662], [6.486, 5.937, 23.721], [8.239, 1.832, 23.296], [6.486, 4.498, 22.198], [6.568, 5.273, 18.386], [4.738, 8.337, 21.711], [8.177, 7.203, 12.697], [2.986, 9.491, 20.088], [6.108, 0.706, 17.74], [8.31, 4.734, 14.401], [9.882, 6.99, 19.728], [10.119, 4.28, 20.076], [8.238, 7.084, 23.294], [4.623, 7.046, 17.602], [9.982, 3.124, 23.672], [10.081, 0.309, 18.405], [2.883, 0.36, 18.551], [1.233, 7.085, 23.295], [2.926, 4.294, 20.055], [9.983, 5.933, 23.723], [9.987, 9.746, 22.196], [9.986, 0.681, 23.723], [1.234, 5.613, 21.907], [4.82, 8.288, 19.538], [4.54, 0.545, 14.156], [7.463, 9.622, 14.163], [10.072, 5.45, 18.386], [2.986, 3.127, 23.674], [1.236, 1.831, 23.3], [6.803, 9.713, 16.589], [1.242, 6.722, 18.06], [3.275, 4.419, 14.257], [10.452, 6.16, 13.561], [5.938, 1.948, 15.992], [3.956, 8.402, 15.166], [4.685, 4.456, 18.2], [9.018, 9.092, 17.753], [6.763, 4.766, 16.33], [1.699, 4.79, 14.894], [5.584, 8.185, 12.944], [8.45, 9.446, 16.005], [7.107, 8.086, 13.746], [8.14, 6.046, 15.862], [9.946, 9.534, 20.043], [1.3, 4.256, 18.102], [8.071, 2.011, 14.364], [7.079, 3.412, 14.926], [4.518, 9.713, 12.893], [4.638, 9.756, 18.154], [4.087, 5.652, 15.358], [10.412, 4.633, 14.627], [9.862, 5.28, 16.272], [5.561, 3.226, 13.902], [4.728, 7.165, 15.841]]}, "run_times": ["melt and quench of 2 cells with the learned potential PET-MAD, 64 runs (169 atoms): 1,965 to 6,290 s each on 4 vCPUs (AMD EPYC, Intel Xeon).", "r²SCAN relaxation, 128 runs (169 atoms): 113 to 1,026 s each on 16 vCPUs (AMD EPYC, Intel Xeon).", "HSE06 single point, 4 runs (169 atoms): 698 to 1,092 s each on 16 vCPUs (AMD EPYC, Intel Xeon)."]}